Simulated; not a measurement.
{"material": "amorphous SiO₂/largely crystalline HfO₂ with an oxide layer of 50% Ba and 50% Po", "family": "dipole layers between amorphous silica and largely crystalline hafnia", "design": {"dopant": "Ba", "codopant": "Po", "share": 50}, "added_cations_1e14_per_cm2": {"Ba": 3.63, "Po": 3.63}, "method": "Learned potentials made this structure. NEP89 quenched the two films, and PET-MAD relaxed them, and then, with every mass set to 25 u, melted the middle of the stack at 5000 K, held it at 3200 K for 4.5 ps, cooled it to 1400 K in 9 ps and then to 100 K, and relaxed it. r²SCAN at 500 eV (PAW, Γ point, dipole correction) then relaxed it for up to 12 steps, towards 0.12 eV/Å. Atoms tagged 0 stayed where the potentials put them, and those tagged 2 moved as one body. The undoped stacks' and crystalline oxides' values were calculated beforehand in the DFT code, with the same PAW files. A threshold shift is the vacuum step of a blank, which is the same stack with a layer of HfO₂, less this stack's.", "check_against_measurements": "This method missed its check: for six elements, differences between mean shifts were 0.32 V off, where 0.25 was allowed and predicting no change gives 0.44. That supports a large change's direction, and not its size. The other quantities are unchecked. No measured shift was compared for Ba. No measured shift was compared for Po.", "limits": "There is no silicon channel, gate metal or fixed charge, and the layer was put at the interface by hand. The potentials have no explicit long-range electrostatics. PET-MAD's energies favour large dipoles more than r²SCAN's do, so it probably exaggerates differences between layers. The slab's free faces can set its gap. The melt's height is fixed by an assumed volume for each oxide, which the added thickness mostly repeats.", "note": "This is one small glass. Its step scatters from glass to glass by 0.6 to 1.2 V, depending on the layer, so only the mean of many is a prediction. A state's shares are as the DFT code divides it among the atoms, and another division would give other shares.", "zero_of_the_shifts": "The blank only adds HfO₂ to HfO₂, which should shift nothing, yet its vacuum step lies 0.26 ± 0.05 V from that of the stack with no layer, for an unknown cause. So the zero of these shifts is unsure by about that much, and those from the blank were mostly more negative than the measured ones.", "threshold_shift_of_all_cells_V": {"mean": -1.152, "standard_error": 0.073, "cells": 127, "mean_from_the_stack_with_no_layer": -0.888}, "r2SCAN": {"vacuum_step_hafnia_less_silica_eV": -0.588, "slab_gap_eV": 2.677, "highest_filled_state_shares": {"O": 0.94, "Si": 0.0, "Hf": 0.05, "Po": 0.01, "Ba": 0.0}, "lowest_empty_state_shares": {"O": 0.47, "Si": 0.06, "Hf": 0.0, "Po": 0.46, "Ba": 0.01}, "threshold_shift_V": -1.03, "largest_force_left_eV_per_angstrom": 0.102, "dopants": {"Ba": {"effective_coordination_number": 5.87, "oxygen_bond_angstrom": 2.713, "share_of_its_oxygens_on_Si": 0.71, "share_of_its_oxygens_on_Hf": 0.33}, "Po": {"effective_coordination_number": 3.58, "oxygen_bond_angstrom": 2.065, "share_of_its_oxygens_on_Si": 0.57, "share_of_its_oxygens_on_Hf": 0.21}}, "Si_O_Si_bridges": 40, "oxygens_on_one_Si": 17, "O_O_bonds": 0}, "structure_from_the_learned_potentials": {"cell_angstrom": [10.5, 10.5, 30.0], "elements": "O O O O O O Si Si O Si Si O Si Si O O O Si O O O O O Si O Si O O O O O O Si O O Si Si Si O Si O O O O Si O O O Si O O Si Si Si O Si O O O Si O Si O O O Si O O O Si O O O Hf O Hf O O Hf O O O O O Hf Hf O O O O O O Hf O Hf O O O O Hf O O O O O O Hf Hf Hf Hf O O Hf O O O Hf Hf O O O Hf O O O Hf Hf Hf O Hf O O O Hf Hf O O Hf O O O O O Hf O Po Po Ba O O O O O Po Ba Ba O O O O O Ba O Po", "tags": "01001011010111000000111110000110010111011001010100001110001000111111111121122112221212221211211211112221111212112222212221212222212112111211211111111111111111111111", "positions_angstrom": [[6.141, 8.973, 7.546], [6.694, 0.931, 15.421], [9.391, 1.949, 9.305], [10.166, 5.298, 6.499], [1.014, 7.654, 10.05], [6.963, 2.756, 8.658], [8.352, 3.222, 9.441], [4.201, 8.629, 13.489], [1.742, 6.793, 5.727], [4.58, 8.63, 10.63], [8.683, 5.002, 7.106], [9.003, 0.29, 11.33], [6.756, 7.568, 12.218], [2.111, 3.977, 15.559], [5.403, 3.307, 6.7], [3.148, 7.397, 7.904], [1.824, 9.548, 8.228], [3.17, 6.574, 6.5], [3.683, 3.306, 8.678], [4.172, 9.455, 9.295], [1.547, 6.444, 12.271], [5.386, 7.548, 13.247], [4.194, 7.073, 10.353], [3.162, 3.809, 10.181], [1.034, 9.982, 14.415], [0.199, 6.823, 6.25], [8.494, 9.266, 6.822], [4.538, 7.1, 5.771], [6.724, 8.22, 5.25], [2.933, 2.564, 11.125], [9.261, 0.752, 16.2], [7.877, 6.436, 6.884], [0.592, 8.653, 8.816], [2.101, 5.039, 10.044], [10.077, 9.801, 9.299], [9.047, 0.416, 9.742], [8.526, 4.146, 16.419], [5.299, 0.197, 15.735], [7.638, 0.006, 9.06], [7.888, 10.465, 12.46], [2.804, 7.98, 14.075], [3.407, 5.007, 6.751], [8.854, 4.558, 8.679], [7.684, 8.025, 15.604], [5.357, 8.448, 6.188], [6.132, 8.627, 11.009], [4.016, 9.436, 6.531], [1.846, 2.462, 16.167], [8.147, 7.855, 6.04], [7.968, 3.675, 6.42], [6.979, 1.038, 6.712], [7.304, 10.127, 7.533], [1.03, 6.104, 10.717], [5.26, 5.859, 10.18], [8.54, 0.839, 13.666], [4.506, 4.257, 7.667], [0.11, 7.644, 7.652], [5.345, 5.358, 8.58], [4.273, 1.381, 16.086], [3.329, 9.028, 7.979], [9.567, 7.525, 5.272], [6.842, 2.643, 7.048], [7.827, 3.296, 10.994], [7.703, 6.523, 13.305], [5.545, 9.646, 16.932], [8.49, 6.977, 14.679], [4.556, 4.528, 10.847], [3.753, 9.196, 11.978], [6.549, 6.221, 11.117], [8.224, 1.355, 15.171], [7.104, 4.15, 17.204], [10.118, 5.44, 10.878], [10.263, 3.583, 24.748], [3.304, 2.29, 17.67], [9.014, 7.651, 19.324], [10.261, 10.274, 23.223], [5.011, 9.156, 22.935], [6.76, 4.994, 21.12], [4.945, 7.252, 20.694], [5.011, 6.434, 22.736], [5.012, 3.904, 22.926], [6.759, 3.584, 24.745], [5.039, 6.873, 16.267], [8.511, 9.159, 22.93], [3.468, 5.19, 18.823], [6.761, 5.022, 23.216], [10.264, 6.39, 24.688], [10.259, 1.14, 24.7], [10.047, 2.577, 20.427], [1.51, 9.154, 22.931], [10.353, 5.518, 21.046], [3.318, 5.356, 20.894], [1.51, 7.682, 24.32], [6.824, 7.669, 20.973], [1.722, 6.775, 20.694], [8.512, 3.909, 22.934], [1.914, 2.944, 19.252], [0.855, 4.845, 15.152], [5.445, 5.919, 19.066], [5.113, 0.619, 20.465], [5.019, 1.183, 22.739], [8.511, 6.436, 22.733], [3.258, 8.83, 24.75], [6.871, 10.469, 21.18], [3.12, 0.309, 21.049], [6.461, 0.571, 12.001], [8.306, 6.404, 20.679], [1.511, 2.435, 24.324], [10.445, 4.199, 19.245], [5.01, 7.683, 24.322], [8.492, 4.837, 19.338], [10.198, 0.031, 21.069], [10.263, 5.02, 23.216], [3.262, 6.387, 24.692], [1.516, 6.431, 22.734], [10.259, 8.831, 24.747], [3.261, 10.268, 23.222], [9.932, 9.349, 19.144], [6.76, 6.39, 24.691], [6.762, 8.832, 24.748], [8.512, 1.188, 22.739], [1.298, 1.389, 20.547], [1.513, 3.902, 22.93], [1.143, 8.429, 19.79], [3.262, 3.581, 24.747], [3.262, 5.02, 23.217], [8.51, 7.686, 24.318], [5.013, 2.436, 24.321], [3.264, 1.139, 24.691], [8.363, 1.27, 20.594], [1.507, 1.182, 22.741], [4.947, 9.195, 19.767], [4.626, 3.488, 18.624], [6.761, 10.274, 23.223], [6.55, 4.141, 19.224], [3.194, 8.019, 21.329], [2.543, 9.332, 17.161], [8.512, 2.436, 24.325], [4.69, 9.904, 14.393], [8.562, 0.273, 18.976], [6.766, 1.141, 24.699], [1.379, 5.6, 18.941], [3.164, 3.874, 14.357], [2.931, 9.336, 19.098], [10.31, 8.975, 17.186], [5.856, 2.399, 11.234], [6.385, 7.828, 17.267], [9.806, 4.378, 13.024], [7.806, 8.861, 12.724], [2.979, 4.566, 16.897], [10.065, 7.39, 14.332], [6.601, 2.236, 20.014], [8.37, 3.014, 15.197], [0.974, 8.31, 13.043], [1.482, 7.007, 16.554], [5.445, 4.872, 14.682], [5.542, 2.887, 13.074], [3.981, 0.813, 18.763], [9.813, 3.908, 17.357], [8.593, 5.554, 15.522], [3.322, 7.233, 18.901], [3.063, 1.587, 13.457], [1.215, 0.286, 18.919], [0.785, 0.078, 16.392]]}, "structure_after_r2SCAN": {"cell_angstrom": [10.5, 10.5, 30.0], "elements": "O O O O O O Si Si O Si Si O Si Si O O O Si O O O O O Si O Si O O O O O O Si O O Si Si Si O Si O O O O Si O O O Si O O Si Si Si O Si O O O Si O Si O O O Si O O O Si O O O Hf O Hf O O Hf O O O O O Hf Hf O O O O O O Hf O Hf O O O O Hf O O O O O O Hf Hf Hf Hf O O Hf O O O Hf Hf O O O Hf O O O Hf Hf Hf O Hf O O O Hf Hf O O Hf O O O O O Hf O Po Po Ba O O O O O Po Ba Ba O O O O O Ba O Po", "tags": "01001011010111000000111110000110010111011001010100001110001000111111111121122112221212221211211211112221111212112222212221212222212112111211211111111111111111111111", "positions_angstrom": [[6.141, 8.973, 7.546], [6.521, 0.932, 15.354], [9.391, 1.949, 9.305], [10.166, 5.298, 6.499], [1.0, 7.651, 10.052], [6.963, 2.756, 8.658], [8.346, 3.223, 9.446], [4.074, 8.586, 13.467], [1.742, 6.793, 5.727], [4.521, 8.612, 10.63], [8.683, 5.002, 7.106], [8.976, 0.267, 11.329], [6.67, 7.558, 12.212], [1.862, 3.886, 15.429], [5.403, 3.307, 6.7], [3.148, 7.397, 7.904], [1.824, 9.548, 8.228], [3.17, 6.574, 6.5], [3.683, 3.306, 8.678], [4.172, 9.455, 9.295], [1.451, 6.408, 12.272], [5.273, 7.526, 13.206], [4.136, 7.057, 10.339], [3.126, 3.796, 10.174], [0.842, 9.932, 14.31], [0.199, 6.823, 6.25], [8.494, 9.266, 6.822], [4.538, 7.1, 5.771], [6.724, 8.22, 5.25], [2.923, 2.524, 11.088], [9.117, 0.882, 16.157], [7.877, 6.436, 6.884], [0.592, 8.653, 8.816], [2.049, 5.011, 10.041], [10.077, 9.801, 9.299], [9.046, 0.413, 9.745], [8.246, 4.137, 16.335], [5.145, 0.185, 15.696], [7.638, 0.006, 9.06], [7.812, 10.454, 12.422], [2.662, 7.964, 14.028], [3.407, 5.007, 6.751], [8.854, 4.558, 8.679], [7.532, 8.053, 15.566], [5.357, 8.448, 6.188], [6.071, 8.608, 10.994], [4.016, 9.436, 6.531], [1.593, 2.348, 15.992], [8.147, 7.855, 6.04], [7.968, 3.675, 6.42], [6.979, 1.038, 6.712], [7.304, 10.127, 7.533], [0.977, 6.082, 10.714], [5.213, 5.853, 10.175], [8.407, 0.847, 13.632], [4.506, 4.257, 7.667], [0.11, 7.644, 7.652], [5.345, 5.358, 8.58], [4.068, 1.334, 16.009], [3.329, 9.028, 7.979], [9.567, 7.525, 5.272], [6.842, 2.643, 7.048], [7.788, 3.287, 10.984], [7.586, 6.519, 13.286], [5.412, 9.663, 16.91], [8.345, 6.992, 14.665], [4.508, 4.525, 10.837], [3.665, 9.176, 11.947], [6.501, 6.216, 11.096], [8.044, 1.39, 15.118], [6.795, 4.132, 17.066], [10.045, 5.453, 10.818], [9.878, 3.49, 24.616], [3.0, 2.199, 17.566], [8.601, 7.587, 19.163], [9.876, 10.18, 23.09], [4.627, 9.062, 22.803], [6.412, 4.899, 20.985], [4.585, 7.168, 20.583], [4.626, 6.34, 22.604], [4.627, 3.81, 22.794], [6.374, 3.491, 24.613], [4.86, 6.931, 16.125], [8.126, 9.065, 22.797], [3.112, 5.073, 18.749], [6.376, 4.929, 23.084], [9.879, 6.296, 24.555], [9.874, 1.047, 24.567], [9.685, 2.471, 20.303], [1.125, 9.06, 22.798], [9.975, 5.443, 20.91], [2.919, 5.245, 20.798], [1.126, 7.588, 24.187], [6.458, 7.581, 20.851], [1.339, 6.676, 20.571], [8.127, 3.815, 22.801], [1.587, 2.835, 19.14], [0.61, 4.757, 15.026], [5.079, 5.81, 18.975], [4.758, 0.533, 20.347], [4.634, 1.089, 22.606], [8.126, 6.342, 22.601], [2.873, 8.736, 24.618], [6.502, 10.381, 21.045], [2.739, 0.205, 20.906], [6.404, 0.557, 11.896], [7.937, 6.323, 20.551], [1.126, 2.341, 24.192], [10.081, 4.108, 19.157], [4.626, 7.589, 24.19], [8.143, 4.767, 19.2], [9.825, -0.079, 20.916], [9.878, 4.927, 23.084], [2.877, 6.294, 24.559], [1.131, 6.337, 22.601], [9.875, 8.737, 24.614], [2.876, 10.174, 23.089], [9.564, 9.263, 18.992], [6.376, 6.297, 24.558], [6.377, 8.738, 24.616], [8.127, 1.095, 22.606], [0.929, 1.29, 20.426], [1.128, 3.808, 22.797], [0.759, 8.305, 19.618], [2.878, 3.488, 24.614], [2.877, 4.926, 23.084], [8.126, 7.592, 24.186], [4.628, 2.343, 24.188], [2.879, 1.046, 24.559], [7.992, 1.161, 20.455], [1.122, 1.088, 22.609], [4.584, 9.101, 19.664], [4.302, 3.394, 18.495], [6.377, 10.18, 23.091], [6.205, 4.058, 19.097], [2.802, 7.946, 21.162], [2.252, 9.243, 17.062], [8.127, 2.342, 24.193], [4.566, 9.863, 14.358], [8.183, 0.175, 18.826], [6.381, 1.048, 24.566], [1.023, 5.486, 18.821], [2.948, 3.789, 14.25], [2.579, 9.224, 19.031], [9.99, 8.933, 17.032], [5.814, 2.402, 11.228], [6.189, 7.833, 17.168], [9.553, 4.411, 12.973], [7.731, 8.852, 12.7], [2.676, 4.468, 16.786], [9.929, 7.362, 14.28], [6.249, 2.152, 19.881], [8.113, 3.052, 15.078], [0.843, 8.271, 13.006], [1.165, 6.91, 16.515], [5.189, 4.861, 14.647], [5.524, 2.884, 13.048], [3.634, 0.713, 18.645], [9.52, 3.824, 17.259], [8.406, 5.583, 15.523], [2.957, 7.115, 18.786], [2.922, 1.486, 13.413], [0.854, 0.202, 18.78], [0.566, -0.0, 16.325]]}, "run_times": ["melt and quench of 2 cells with the learned potential PET-MAD, 64 runs (164 atoms): 2,503 to 6,316 s each on 4 vCPUs (AMD EPYC, Intel Xeon).", "r²SCAN relaxation, 127 runs (164 atoms): 469 to 2,619 s each on 16 vCPUs (AMD EPYC, Intel Xeon).", "HSE06 single point, 4 runs (164 atoms): 750 to 1,124 s each on 16 vCPUs (AMD EPYC, Intel Xeon)."]}